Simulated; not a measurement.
{"formula": "Zr3TiRh4", "space_group": "P4/mmm", "property": "electric field gradients and quadrupole couplings", "method": {"name": "r²SCAN", "program": "dft", "known_error": "In our tests on 74 crystals, 83 quadrupole couplings of various elements lay typically 10% from the measured ones, and within 25% four times in five, though small ones can be far off."}, "notes": ["The gradients are for atoms at rest. Vzz is the tensor's principal value of largest size. A coupling is the size of eQVzz/h, for the isotope's tabulated quadrupole moment Q (Stone, IAEA, INDC(NDS)-0833, 2021). A site's number counts its element's sites in the structure's order."], "structure": {"cell": {"a": 3.098, "c": 14.041}, "sites": [["Zr", "1a", 0, 0, 0], ["Zr", "2g", 0, 0, 0.2568], ["Ti", "1b", 0, 0, 0.5], ["Rh", "2h", 0.5, 0.5, 0.1239], ["Rh", "2h", 0.5, 0.5, 0.3938]], "relaxed_in": "r²SCAN", "starting_structure": "a calculated one from the Alexandria database"}, "values": {"sites": {"Zr1": {"Vzz_1e21_V_per_m2": -3.21, "asymmetry": 0.0, "isotope": "91Zr", "quadrupole_coupling_size_MHz": 13.7, "highest_NQR_line_MHz": 4.1}, "Zr2": {"Vzz_1e21_V_per_m2": -4.38, "asymmetry": 0.0, "isotope": "91Zr", "quadrupole_coupling_size_MHz": 18.7, "highest_NQR_line_MHz": 5.6}, "Ti": {"Vzz_1e21_V_per_m2": 0.81, "asymmetry": 0.0, "Vzz_axis": "along c", "isotope": "49Ti", "quadrupole_coupling_size_MHz": 4.82, "highest_NQR_line_MHz": 1.03}, "Rh1": {"Vzz_1e21_V_per_m2": 3.09, "asymmetry": 0.0}, "Rh2": {"Vzz_1e21_V_per_m2": -4.92, "asymmetry": 0.0}}}, "ground_state": {"method": "r²SCAN", "program": "dft", "energy_above_hull_meV_per_atom": 96, "magnetic_order": "none"}, "notes_on_the_results": {"notes": ["At Zr1, Zr2, Rh1 and Rh2, a coarser mesh of k-points may change the gradient by up to a quarter, or by 0.04 × 10²¹ V/m² where it is small."]}, "run_times": {"this_property": ["r²SCAN single point with electric field gradients (8 atoms, 2,888 k-points): 14 s on 16 vCPUs (AMD EPYC).", "r²SCAN single point with electric field gradients (8 atoms, 1,350 k-points): 27 s on 4 vCPUs (AMD EPYC).", "Together these used 5.5 vCPU-minutes."]}}